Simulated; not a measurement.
{"formula": "MgIn2S4", "space_group": "I-42m", "property": "phonon spectrum", "method": {"name": "harmonic phonons by finite displacements in r²SCAN+rVV10", "program": "The DFT code for the forces and phonopy 4.13 for the interpolation, with our own scripts for the force constants and sums", "known_error": "In our tests of r²SCAN on insulators without moments, the highest optical frequency at Γ, without any longitudinal shift, was typically 1.3% from the measured one (91 crystals) and the entropy at 298 K 1.2% (62), with nine in ten within about 6 and 4%, but one soft polar mode was 30% too low."}, "notes": ["The force constants are from frozen waves at 4 distinct wavevectors, on a superlattice that is at least 11 Å across.", "The LO–TO splitting is from Born charges and ε∞ found by perturbation theory with r²SCAN.", "The optical frequencies at Γ are without the shift of the longitudinal modes.", "The sums over the modes are given whether or not the crystal survives to each temperature, and leave out anharmonicity and thermal expansion.", "An instability between the calculated wavevectors could be missed, as could a weak one to a uniform strain.", "The Debye temperature is that of a Debye spectrum with the same mean frequency, and can lie far from the usual one, which rests on the sound waves.", "The dispersion's lines are in the reciprocal axes of the conventional cell, and run from Γ up to the wave that doubles the primitive cell. A point with * is interpolated, which is least sure for the lowest branches, and can make a real mode imaginary. At ζ = 0 the longitudinal modes have their shift for that direction.", "Wavevectors q are in the reciprocal axes of the conventional cell.", "The remaining notes are on the crystal's structure and ground state.", "The gap in r²SCAN+rVV10 is typically 20 to 30% too narrow, by our tests."], "structure": {"cell": {"a": 5.543, "c": 11.323}, "sites": [["Mg", "2a", 0, 0, 0], ["In", "4d", 0, 0.5, 0.25], ["S", "8i", 0.2378, 0.2378, 0.3831]], "relaxed_in": "r²SCAN+rVV10", "starting_structure": "a calculated one from the Alexandria database"}, "values": {"has_imaginary_modes": false, "highest_frequency_cm-1": 382, "optical_frequencies_at_gamma_cm-1": [77, 92, 92, 115, 115, 170, 201, 272, 272, 289, 295, 295, 312, 318, 325, 334, 350, 350], "highest_longitudinal_frequency_at_gamma_cm-1": 382, "frequencies_at_zone_boundary_cm-1": {"q = (1/2, 1/2, 0)": [40, 42, 49, 75, 87, 90, 97, 114, 174, 227, 263, 272, 275, 289, 293, 314, 327, 335, 336, 358, 364], "q = (1/2, 0, 1/2)": [46, 68, 77, 84, 89, 90, 117, 123, 156, 208, 252, 265, 278, 305, 312, 317, 321, 335, 338, 360, 369], "q = (0, 0, 1)": [50, 50, 66, 74, 89, 89, 108, 108, 144, 237, 241, 272, 272, 297, 297, 319, 329, 348, 354, 354, 367]}, "dispersion_cm-1": {"(ζ, 0, 0)": {"ζ = 0": [0, 0, 0, 77, 92, 100, 115, 116, 170, 201, 272, 272, 289, 295, 312, 318, 325, 327, 334, 350, 382], "ζ = 1/4*": [35, 45, 55, 71, 95, 103, 111, 114, 167, 200, 265, 269, 283, 299, 310, 319, 326, 330, 334, 355, 377], "ζ = 1/2*": [52, 62, 74, 81, 89, 93, 119, 122, 157, 208, 252, 269, 274, 304, 309, 315, 330, 334, 337, 360, 368], "ζ = 3/4*": [58, 63, 68, 68, 88, 102, 111, 115, 147, 227, 243, 270, 272, 300, 304, 316, 333, 339, 348, 360, 362], "ζ = 1": [50, 50, 66, 74, 89, 89, 108, 108, 144, 237, 241, 272, 272, 297, 297, 319, 329, 348, 354, 354, 367]}, "(ζ, ζ, 0)": {"ζ = 0": [0, 0, 0, 77, 92, 100, 115, 116, 170, 201, 272, 272, 289, 295, 312, 318, 325, 327, 334, 350, 382], "ζ = 1/8*": [20, 30, 47, 74, 92, 104, 109, 115, 169, 201, 269, 270, 286, 296, 312, 319, 325, 331, 333, 351, 380], "ζ = 1/4*": [34, 56, 65, 82, 83, 99, 101, 118, 168, 207, 266, 267, 280, 295, 312, 314, 326, 330, 336, 354, 375], "ζ = 3/8*": [39, 53, 59, 72, 91, 95, 98, 112, 172, 220, 264, 270, 274, 293, 300, 313, 328, 330, 338, 357, 368], "ζ = 1/2": [40, 42, 49, 75, 87, 90, 97, 114, 174, 227, 263, 272, 275, 289, 293, 314, 327, 335, 336, 358, 364]}, "(0, 0, ζ)": {"ζ = 0": [0, 0, 0, 77, 92, 92, 115, 115, 175, 201, 272, 272, 294, 295, 295, 312, 318, 334, 350, 350, 379], "ζ = 1/4*": [18, 18, 27, 76, 92, 92, 113, 113, 169, 206, 272, 272, 284, 296, 296, 318, 321, 334, 351, 351, 378], "ζ = 1/2*": [34, 34, 51, 72, 92, 92, 111, 111, 158, 215, 269, 272, 272, 297, 297, 318, 332, 334, 352, 352, 374], "ζ = 3/4*": [45, 45, 68, 68, 90, 90, 108, 108, 149, 226, 253, 272, 272, 297, 297, 319, 330, 344, 353, 353, 370], "ζ = 1": [50, 50, 66, 74, 89, 89, 108, 108, 144, 237, 241, 272, 272, 297, 297, 319, 329, 348, 354, 354, 367]}}, "density_of_states": {"bin_width_cm-1": 20, "percent_of_modes": [0, 1, 8, 9, 11, 8, 1, 2, 3, 0, 3, 2, 3, 11, 5, 10, 12, 6, 6, 0]}, "mean_frequency_cm-1": 213, "mean_frequency_by_element_cm-1": {"Mg": 261, "In": 126, "S": 245}, "debye_temperature_of_the_mean_frequency_K": 409, "widest_gap_cm-1": 25, "branch_groups": [{"branches": 8, "range_cm-1": [0, 123], "kinetic_energy_percent": {"In": 57, "S": 35}}, {"branches": 1, "range_cm-1": [144, 175], "kinetic_energy_percent": {"S": 64, "Mg": 28}}, {"branches": 12, "range_cm-1": [200, 382], "kinetic_energy_percent": {"S": 72, "Mg": 17, "In": 11}}], "zero_point_energy_meV_per_atom": 39.6, "vibrational_free_energy_meV_per_atom": {"50 K": 39, "100 K": 35, "200 K": 18, "298 K": -9, "600 K": -134, "1000 K": -357}, "vibrational_entropy_J_per_K_mol_atoms": {"50 K": 4.1, "100 K": 10.7, "200 K": 22.2, "298 K": 30.7, "600 K": 47.1, "1000 K": 59.6}, "isochoric_heat_capacity_J_per_K_mol_atoms": {"50 K": 6.7, "100 K": 12.8, "200 K": 19.9, "298 K": 22.4, "600 K": 24.3, "1000 K": 24.7}, "isochoric_specific_heat_at_298_K_J_per_g_K": 0.41, "mean_on_site_force_constant_N_per_m": {"Mg": 115, "In": 167, "S": 132}, "rms_displacement_along_one_axis_at_298_K_Å": {"Mg": 0.123, "In": 0.113, "S": 0.116}, "rms_displacement_along_one_axis_at_0_K_Å": {"Mg": 0.061, "In": 0.042, "S": 0.055}, "rms_displacement_by_axis_at_298_K_Å": {"Mg": {"c": 0.11, "perpendicular to c": 0.129}, "In": {"c": 0.123, "perpendicular to c": 0.107}, "S": {"c": 0.114, "perpendicular to c": 0.116}}}, "ground_state": {"method": "r²SCAN+rVV10", "program": "dft", "energy_above_hull_meV_per_atom": 60, "magnetic_order": "none"}, "notes_on_the_results": {"notes": ["The zone's boundary is listed only where a wave doubles the cell. The softest mode there has 60% of its kinetic energy on In, 30% on S and 10% on Mg. Mg moves furthest.", "The remaining notes are on the crystal's structure and ground state.", "The crystal lies 60 meV per atom above another structure of this formula, one from the Materials Project in space group Fd-3m."]}, "run_times": {"this_property": ["r²SCAN+rVV10 single point, 9 runs (7 atoms, 128 k-points): 19 to 31 s each on 4 vCPUs (Intel Xeon), summing to 4.1 min.", "r²SCAN+rVV10 single point, 21 runs (14 atoms, 64 k-points): 8 to 22 s each on 16 vCPUs, summing to 5.0 min.", "r²SCAN DFPT permittivity and Born charges with their ground state (7 atoms, 5×5×5 k-mesh, further k-points of its own for the field's response): 21 s on 16 vCPUs (Intel Xeon).", "phonopy, phonon spectrum and thermal properties from given force constants (7 atoms): 2 s on 4 vCPUs (AMD EPYC).", "phonopy, phonon density of states from given force constants (7 atoms): 1 s on 4 vCPUs (AMD EPYC).", "phonopy, phonon dispersion from given force constants (7 atoms): 1 s on 4 vCPUs (AMD EPYC).", "Together these used 1.7 vCPU-hours."]}}